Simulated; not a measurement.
{"series": "Decomposition of AlH2(L) in the gas", "what_changes": "the ligand L", "about": "These values are gathered from the members' own records, and the series may have further members that aren't given here. A pair of members is compared in the methods that have both. The methods disagree on it if two put it in opposite orders, each by more than any stated margin, and it's otherwise too close to tell if one is within that margin. Signs are counted likewise. A percentage is null where the mean size is within the margin. Agreement between methods doesn't show that they're right.", "quantities": [{"quantity": "log10 of the forward rate per second of the first step of decomposition, or of a ceiling on it, at 300 °C", "methods_and_checks": ["Single points in Gaussian bases in the DFT code, on PBE0-D3(BJ) structures, for the single steps that a search with the learned potential OrbMol-v2 found likeliest. Saddles have transition-state theory's rates, and bonds that break without one a ceiling, from rejoining at every collision. The rates are for 10 Pa of the vapour in 100 Pa of N2, and are forward ones alone, so less is lost where the products rejoin. Surfaces, chains and routes of several steps aren't counted, and can be far faster. Against 5 measured rates of silanes' and aluminium alkyls' eliminations at high pressure, the rates were off by a mean factor of 18.1 in ωB97M-V, 19.8 in PBE0-D3(BJ) and 86.0 in r²SCAN-D4. As free-energy barriers, in ωB97M-V, 8 differences between them of over 0.2 eV (0.68 on average) were 29% off, and 100% had the right sign. So ωB97M-V missed our pass mark (tenfold, with differences under 50% off and 85% right in sign). No transition metal's rate was checked, nor the slowing at low pressure."], "members": [{"member": "AlH2(CH2CHCH2)", "note": "In ωB97M-V at 300 °C the fastest is AlH2(CH2CHCH2) → AlH + CH3CHCH2, which has the rate of its saddle. It's for single molecules, with no oligomer counted. Its own record has doubts.", "ωB97M-V": 0.9, "PBE0-D3(BJ)": 2.0, "r²SCAN-D4": 1.0, "ωB97M(2)": 1.0, "CCSD(T)": 1.4}, {"member": "AlH2(CH3)", "note": "In ωB97M-V at 300 °C the fastest is AlH2(CH3) → Al(CH3) + H2, which has the rate of its saddle. It's for single molecules, with no oligomer counted.", "ωB97M-V": -13.3, "PBE0-D3(BJ)": -11.6, "r²SCAN-D4": -11.1, "ωB97M(2)": -14.0, "CCSD(T)": -12.7}, {"member": "AlH2(CH3CH(CH3)O)", "note": "In ωB97M-V at 300 °C the fastest is AlH2(CH3CH(CH3)O) → AlH3 + CH3C(CH3)O, which has only a ceiling. It's for single molecules, with no oligomer counted.", "ωB97M-V": 0.8, "PBE0-D3(BJ)": 0.7, "r²SCAN-D4": 0.9, "ωB97M(2)": 0.7, "CCSD(T)": 0.4}, {"member": "AlH2(CH3O)", "note": "In ωB97M-V at 300 °C the fastest is AlH2(CH3O) → AlH3 + HCHO, which has the rate of its saddle. It's for single molecules, with no oligomer counted.", "ωB97M-V": -4.6, "PBE0-D3(BJ)": -5.0, "r²SCAN-D4": -5.2, "ωB97M(2)": -4.5, "CCSD(T)": -4.6}, {"member": "AlH2(EtCp)", "note": "In ωB97M-V at 300 °C the fastest is AlH2(EtCp) → AlH + cyclo[C(CH2CH3)CHCH2CHCH], which has only a ceiling. It's for single molecules, with no oligomer counted.", "ωB97M-V": -6.0, "PBE0-D3(BJ)": -4.4, "r²SCAN-D4": -3.5, "ωB97M(2)": -5.6, "CCSD(T)": -5.0}, {"member": "AlH2(Me-amd)", "note": "In ωB97M-V at 300 °C the fastest is AlH2(Me-amd) → AlH(CH3NC(CH2)NCH3) + H2, which has the rate of its saddle. It's for single molecules, with no oligomer counted. Its own record has doubts.", "ωB97M-V": -7.9, "PBE0-D3(BJ)": -6.8, "r²SCAN-D4": -6.2, "ωB97M(2)": -8.2, "CCSD(T)": -7.9}, {"member": "AlH2(MeCp)", "note": "In ωB97M-V at 300 °C the fastest is AlH2(MeCp) → AlH3 + cyclo[C(CH2)CHCHCHCH], which has only a ceiling. It's for single molecules, with no oligomer counted.", "ωB97M-V": -5.3, "PBE0-D3(BJ)": -4.4, "r²SCAN-D4": -3.3, "ωB97M(2)": -5.1, "CCSD(T)": -4.4}, {"member": "AlH2(N(CH3)2)", "note": "In ωB97M-V at 300 °C the fastest is AlH2(N(CH3)2) → AlH3 + CH3NCH2, which has the rate of its saddle. It's for single molecules, with no oligomer counted.", "ωB97M-V": -1.3, "PBE0-D3(BJ)": -1.0, "r²SCAN-D4": -0.7, "ωB97M(2)": -1.7, "CCSD(T)": -1.6}, {"member": "AlH2(acac)", "note": "In ωB97M-V at 300 °C the fastest is AlH2(acac) → AlH(CH3C(O)CHC(CH2)O) + H2, which has the rate of its saddle. It's for single molecules, with no oligomer counted.", "ωB97M-V": -5.6, "PBE0-D3(BJ)": -4.5, "r²SCAN-D4": -4.0, "ωB97M(2)": -5.8, "CCSD(T)": -5.3}, {"member": "AlH2(dmap)", "note": "In ωB97M-V at 300 °C the fastest is AlH2(dmap) → AlH(CH3N(CH2)CH2CH(CH3)O) + H2, which has the rate of its saddle. It's for single molecules, with no oligomer counted.", "ωB97M-V": -8.0, "PBE0-D3(BJ)": -6.6, "r²SCAN-D4": -5.5, "ωB97M(2)": -8.5, "CCSD(T)": -8.4}, {"member": "AlH2(hfac)", "note": "In ωB97M-V at 300 °C the fastest is AlH2(hfac) → AlH(hfac) + H, which has only a ceiling. It's for single molecules, with no oligomer counted. Its own record has doubts.", "ωB97M-V": -8.2, "PBE0-D3(BJ)": -7.1, "r²SCAN-D4": -7.5, "ωB97M(2)": -8.7, "CCSD(T)": -8.0}, {"member": "AlH2(iPr-amd)", "note": "In ωB97M-V at 300 °C the fastest is AlH2(iPr-amd) → AlH2(CH3) + CH3CH(CH3)NC(CH3)NCHCH3, which has only a ceiling. It's for single molecules, with no oligomer counted. Its own record has doubts.", "ωB97M-V": -7.5, "PBE0-D3(BJ)": -6.6, "r²SCAN-D4": -5.5, "ωB97M(2)": -7.8, "CCSD(T)": -7.7}, {"member": "AlH2Br", "note": "In ωB97M-V at 300 °C the fastest is AlH2Br → AlH + HBr, which has the rate of its saddle. It's for single molecules, with no oligomer counted. Its own record has doubts.", "ωB97M-V": -14.2, "PBE0-D3(BJ)": -13.4, "r²SCAN-D4": -14.6, "ωB97M(2)": -14.8, "CCSD(T)": -14.2}, {"member": "AlH2Cl", "note": "In ωB97M-V at 300 °C the fastest is AlH2Cl → AlH + HCl, which has the rate of its saddle. It's for single molecules, with no oligomer counted. Its own record has doubts.", "ωB97M-V": -15.7, "PBE0-D3(BJ)": -14.1, "r²SCAN-D4": -14.9, "ωB97M(2)": -16.3, "CCSD(T)": -15.8}, {"member": "AlH2Cp", "note": "In ωB97M-V at 300 °C the fastest is AlH2Cp → AlH + CpH, which has only a ceiling. It's for single molecules, with no oligomer counted.", "ωB97M-V": -7.1, "PBE0-D3(BJ)": -5.6, "r²SCAN-D4": -5.4, "ωB97M(2)": -7.0, "CCSD(T)": -6.6}, {"member": "AlH2F", "note": "In ωB97M-V at 300 °C the fastest is AlH2F → AlH + HF, which has the rate of its saddle. It's for single molecules, with no oligomer counted. Its own record has doubts.", "ωB97M-V": -18.1, "PBE0-D3(BJ)": -17.0, "r²SCAN-D4": -17.0, "ωB97M(2)": -18.8, "CCSD(T)": -18.7}, {"member": "AlH2I", "note": "In ωB97M-V at 300 °C the fastest is AlH2I → AlH + HI, which has the rate of its saddle. It's for single molecules, with no oligomer counted. Its own record has doubts.", "ωB97M-V": -12.3, "PBE0-D3(BJ)": -12.6, "r²SCAN-D4": -13.5, "ωB97M(2)": -12.7, "CCSD(T)": -11.8}], "agreement": {"margin": 0.5, "all methods": {"on_each_member's_sign": {"agree": 16, "disagree": 0, "too_close_to_tell": 1}, "on_each_pair's_order": {"agree": 116, "disagree": 4, "too_close_to_tell": 16}}, "PBE0-D3(BJ) against ωB97M-V": {"on_each_member's_sign": {"agree": 17, "disagree": 0}, "on_each_pair's_order": {"agree": 121, "disagree": 3, "too_close_to_tell": 12}, "mean_difference": 0.906, "mean_absolute_difference_as_percent_of_the_mean_size": 12.4, "mean_absolute_difference_in_changes_between_members_as_percent_of_their_mean_size": 11.6}, "r²SCAN-D4 against ωB97M-V": {"on_each_member's_sign": {"agree": 17, "disagree": 0}, "on_each_pair's_order": {"agree": 117, "disagree": 4, "too_close_to_tell": 15}, "mean_difference": 1.02, "mean_absolute_difference_as_percent_of_the_mean_size": 15.9, "mean_absolute_difference_in_changes_between_members_as_percent_of_their_mean_size": 21.0}, "ωB97M(2) against ωB97M-V": {"on_each_member's_sign": {"agree": 17, "disagree": 0}, "on_each_pair's_order": {"agree": 126, "disagree": 0, "too_close_to_tell": 10}, "mean_difference": -0.259, "mean_absolute_difference_as_percent_of_the_mean_size": 4.5, "mean_absolute_difference_in_changes_between_members_as_percent_of_their_mean_size": 6.3}, "CCSD(T) against ωB97M-V": {"on_each_member's_sign": {"agree": 16, "disagree": 0, "too_close_to_tell": 1}, "on_each_pair's_order": {"agree": 124, "disagree": 0, "too_close_to_tell": 12}, "mean_difference": 0.147, "mean_absolute_difference_as_percent_of_the_mean_size": 4.8, "mean_absolute_difference_in_changes_between_members_as_percent_of_their_mean_size": 8.7}}}]}